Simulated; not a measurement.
{"material": "amorphous Sc₀.₉Ba₀.₁O₁.₄₅ on GaN", "family": "amorphous insulators on GaN and silicon carbide", "design": {"channel": "GaN", "host": "Sc", "guest": "Ba", "share": 0.1, "nitrogen": 0}, "what": "one periodic stack of amorphous Sc₀.₉Ba₀.₁O₁.₄₅ and GaN(0001), with two interfaces", "formula": "Ba5Ga120Sc40H18N120O74", "method": "Quenched from the melt with the learned potential PET-MAD, and partly relaxed in r²SCAN with the channel's inner planes held. The barriers use this stack's line-up, HSE06 edges for the channel, and dielectric-dependent PBE0 edges for the vibrating glass. The channel is two mirrored halves, whose backs are capped with hydrogen and face each other across a gap.", "check_against_measurements": {"summary": "Barriers for holes were compared with 18 photoemission values from three groups, mostly of simple oxides on GaN. A change of insulator within one group's values was 0.63 eV off, against 1.03 eV for predicting no change, but among the metal oxides alone it was hardly better than predicting no change. Barriers for electrons failed the same check (1.6 eV off, no better than no change), and oxynitrides, the interface's own dipole and the other properties are unchecked.", "properties": {"barrier for holes": {"bar": "missed, with an error in a change of 0.63 eV, where 0.5 was allowed and predicting no change gives 1.03", "least_change_taken_as_resolved": "0.65 eV"}}, "failed": {"barrier for electrons": "an error in a change of 1.63 eV, against a bar of 0.50 and 1.60 for predicting no change"}}, "known_limit": "Against 12 measured cases on GaN and SiC, ten of this method's conduction edges were within about 0.8 eV, as often high as low. MgO's was about 3 eV too low, and that of an oxide of Al and Ti 1.5 eV too high. So a change in the barrier for electrons between insulators was no better than predicting none.", "caveats": ["By our own rule, a cell is partly crystallised if its cations' strongest Bragg peak is over half a perfect crystal's. Glassy ones have 0.15 to 0.4 of it, and some lie between.", "The hybrid's gaps of these glasses can miss those of real films by about 2 eV either way. Silica's is 9.9 eV against a measured 8.9 (Afanas'ev and Stesmans, 2000), and MgO's barriers on GaN are 2.3 eV for holes and 0.1 for electrons, against a measured 1.2 and 2.8 (Supardan and colleagues, 2019)."], "quench_ps": 13.8, "partly_crystallised": false, "strongest_bragg_peak_of_the_cations": 0.283, "barriers_ev": {"electrons": 1.413, "holes": 1.311}, "r2scan_gap_at_one_k_point_ev": 2.427, "largest_force_left_ev_angstrom": 0.071, "structure_from_learned_potential": {"lattice_angstrom": [[9.567, 5.524, 0.0], [-9.567, 5.524, 0.0], [0.0, 0.0, 47.146]], "sites_fractional": [["Ga", 0.9977, 0.5002, 0.5947], ["Ga", 0.1645, 0.8369, 0.594], ["Ga", 0.9974, 0.0012, 0.5944], ["Ga", 0.1644, 0.3358, 0.595], ["Ga", 0.333, 0.6684, 0.594], ["Ga", 0.3311, 0.1682, 0.5952], ["Ga", 0.4987, 0.5009, 0.5949], ["Ga", 0.6653, 0.835, 0.5948], ["Ga", 0.4975, 0.003, 0.5958], ["Ga", 0.6641, 0.3329, 0.5959], ["Ga", 0.8311, 0.6669, 0.5949], ["Ga", 0.8319, 0.1696, 0.5958], ["N", 0.1643, 0.6686, 0.5815], ["N", 0.3307, 0.0024, 0.5812], ["N", 0.1653, 0.1696, 0.5816], ["N", 0.3323, 0.5001, 0.5813], ["N", 0.4987, 0.8363, 0.5816], ["N", 0.4983, 0.334, 0.5818], ["N", 0.6649, 0.6667, 0.5814], ["N", 0.8317, 0.0026, 0.5816], ["N", 0.6652, 0.1684, 0.5818], ["N", 0.8311, 0.5001, 0.5817], ["N", 0.9963, 0.8332, 0.5811], ["N", 0.9996, 0.3356, 0.5813], ["Ga", 0.1662, 0.6668, 0.54], ["Ga", 0.3334, 0.0006, 0.54], ["Ga", 0.1668, 0.1672, 0.5402], ["Ga", 0.3332, 0.4997, 0.54], ["Ga", 0.5, 0.8341, 0.5402], ["Ga", 0.5, 0.3333, 0.5403], ["Ga", 0.6665, 0.6666, 0.5401], ["Ga", 0.8332, 0.0006, 0.5402], ["Ga", 0.6665, 0.167, 0.5404], ["Ga", 0.8328, 0.4998, 0.5402], ["Ga", 0.9994, 0.8332, 0.5398], ["Ga", 0.9999, 0.3334, 0.5401], ["N", 0.0, 0.5, 0.5265], ["N", 0.1667, 0.8333, 0.5265], ["N", 0.0, 0.0, 0.5265], ["N", 0.1667, 0.3333, 0.5265], ["N", 0.3333, 0.6667, 0.5265], ["N", 0.3333, 0.1667, 0.5265], ["N", 0.5, 0.5, 0.5265], ["N", 0.6667, 0.8333, 0.5265], ["N", 0.5, 0.0, 0.5265], ["N", 0.6667, 0.3333, 0.5265], ["N", 0.8333, 0.6667, 0.5265], ["N", 0.8333, 0.1667, 0.5265], ["Ga", 0.0, 0.5, 0.4849], ["Ga", 0.1667, 0.8333, 0.4849], ["Ga", 0.0, 0.0, 0.4849], ["Ga", 0.1667, 0.3333, 0.4849], ["Ga", 0.3333, 0.6667, 0.4849], ["Ga", 0.3333, 0.1667, 0.4849], ["Ga", 0.5, 0.5, 0.4849], ["Ga", 0.6667, 0.8333, 0.4849], ["Ga", 0.5, 0.0, 0.4849], ["Ga", 0.6667, 0.3333, 0.4849], ["Ga", 0.8333, 0.6667, 0.4849], ["Ga", 0.8333, 0.1667, 0.4849], ["N", 0.1667, 0.6667, 0.4714], ["N", 0.3333, 1.0, 0.4714], ["N", 0.1667, 0.1667, 0.4714], ["N", 0.3333, 0.5, 0.4714], ["N", 0.5, 0.8333, 0.4714], ["N", 0.5, 0.3333, 0.4714], ["N", 0.6667, 0.6667, 0.4714], ["N", 0.8333, 1.0, 0.4714], ["N", 0.6667, 0.1667, 0.4714], ["N", 0.8333, 0.5, 0.4714], ["N", 0.0, 0.8333, 0.4714], ["N", 1.0, 0.3333, 0.4714], ["Ga", 0.1667, 0.6667, 0.4299], ["Ga", 0.3333, 1.0, 0.4299], ["Ga", 0.1667, 0.1667, 0.4299], ["Ga", 0.3333, 0.5, 0.4299], ["Ga", 0.5, 0.8333, 0.4299], ["Ga", 0.5, 0.3333, 0.4299], ["Ga", 0.6667, 0.6667, 0.4299], ["Ga", 0.8333, 1.0, 0.4299], ["Ga", 0.6667, 0.1667, 0.4299], ["Ga", 0.8333, 0.5, 0.4299], ["Ga", 0.0, 0.8333, 0.4299], ["Ga", 1.0, 0.3333, 0.4299], ["N", 0.0, 0.5, 0.4163], ["N", 0.1667, 0.8333, 0.4163], ["N", 0.0, 0.0, 0.4163], ["N", 0.1667, 0.3333, 0.4163], ["N", 0.3333, 0.6667, 0.4163], ["N", 0.3333, 0.1667, 0.4163], ["N", 0.5, 0.5, 0.4163], ["N", 0.6667, 0.8333, 0.4163], ["N", 0.5, 0.0, 0.4163], ["N", 0.6667, 0.3333, 0.4163], ["N", 0.8333, 0.6667, 0.4163], ["N", 0.8333, 0.1667, 0.4163], ["Ga", 0.0, 0.5, 0.3748], ["Ga", 0.1667, 0.8333, 0.3748], ["Ga", 0.0, 0.0, 0.3748], ["Ga", 0.1667, 0.3333, 0.3748], ["Ga", 0.3333, 0.6667, 0.3748], ["Ga", 0.3333, 0.1667, 0.3748], ["Ga", 0.5, 0.5, 0.3748], ["Ga", 0.6667, 0.8333, 0.3748], ["Ga", 0.5, 0.0, 0.3748], ["Ga", 0.6667, 0.3333, 0.3748], ["Ga", 0.8333, 0.6667, 0.3748], ["Ga", 0.8333, 0.1667, 0.3748], ["N", 0.1667, 0.6667, 0.3612], ["N", 0.3333, 1.0, 0.3612], ["N", 0.1667, 0.1667, 0.3612], ["N", 0.3333, 0.5, 0.3612], ["N", 0.5, 0.8333, 0.3612], ["N", 0.5, 0.3333, 0.3612], ["N", 0.6667, 0.6667, 0.3612], ["N", 0.8333, 1.0, 0.3612], ["N", 0.6667, 0.1667, 0.3612], ["N", 0.8333, 0.5, 0.3612], ["N", 0.0, 0.8333, 0.3612], ["N", 1.0, 0.3333, 0.3612], ["H", 0.3333, 1.0, 0.3396], ["H", 0.1667, 0.1667, 0.3396], ["H", 0.3333, 0.5, 0.3396], ["H", 0.5, 0.8333, 0.3396], ["H", 0.6667, 0.6667, 0.3396], ["H", 0.6667, 0.1667, 0.3396], ["H", 0.8333, 0.5, 0.3396], ["H", 0.0, 0.8333, 0.3396], ["H", 1.0, 0.3333, 0.3396], ["Ga", 0.0047, 0.5002, 0.0017], ["Ga", 0.171, 0.8316, 0.0008], ["Ga", 0.0047, 0.9977, 0.0002], ["Ga", 0.1699, 0.3317, 0.9989], ["Ga", 0.3391, 0.6655, 0.0003], ["Ga", 0.3332, 0.164, 0.9996], ["Ga", 0.5043, 0.5007, 0.9987], ["Ga", 0.6717, 0.8322, 0.9991], ["Ga", 0.5026, 0.9992, 0.9998], ["Ga", 0.6645, 0.3327, 0.0009], ["Ga", 0.8365, 0.6648, 0.9994], ["Ga", 0.8362, 0.1653, 0.0004], ["N", 0.1724, 0.6662, 0.0139], ["N", 0.3357, 0.9991, 0.0137], ["N", 0.1691, 0.1657, 0.0135], ["N", 0.3375, 0.499, 0.0131], ["N", 0.5048, 0.8329, 0.0133], ["N", 0.4986, 0.3326, 0.0134], ["N", 0.6698, 0.6653, 0.0131], ["N", 0.8367, 0.9985, 0.013], ["N", 0.6679, 0.1662, 0.0134], ["N", 0.8349, 0.4985, 0.0137], ["N", 0.0032, 0.8299, 0.0138], ["N", 0.0041, 0.3323, 0.0138], ["Ga", 0.1678, 0.6669, 0.0553], ["Ga", 0.3338, 0.0002, 0.055], ["Ga", 0.1672, 0.1668, 0.0548], ["Ga", 0.334, 0.4995, 0.0547], ["Ga", 0.5009, 0.8334, 0.0548], ["Ga", 0.4995, 0.3335, 0.0549], ["Ga", 0.6669, 0.6663, 0.0547], ["Ga", 0.8337, 0.9996, 0.0548], ["Ga", 0.6668, 0.1665, 0.055], ["Ga", 0.8334, 0.5001, 0.0551], ["Ga", 0.0003, 0.8328, 0.0551], ["Ga", 0.0009, 0.333, 0.0551], ["N", 0.0, 0.5, 0.0687], ["N", 0.1667, 0.8333, 0.0687], ["N", 0.0, 0.0, 0.0687], ["N", 0.1667, 0.3333, 0.0687], ["N", 0.3333, 0.6667, 0.0687], ["N", 0.3333, 0.1667, 0.0687], ["N", 0.5, 0.5, 0.0687], ["N", 0.6667, 0.8333, 0.0687], ["N", 0.5, 0.0, 0.0687], ["N", 0.6667, 0.3333, 0.0687], ["N", 0.8333, 0.6667, 0.0687], ["N", 0.8333, 0.1667, 0.0687], ["Ga", 0.0, 0.5, 0.1102], ["Ga", 0.1667, 0.8333, 0.1102], ["Ga", 0.0, 0.0, 0.1102], ["Ga", 0.1667, 0.3333, 0.1102], ["Ga", 0.3333, 0.6667, 0.1102], ["Ga", 0.3333, 0.1667, 0.1102], ["Ga", 0.5, 0.5, 0.1102], ["Ga", 0.6667, 0.8333, 0.1102], ["Ga", 0.5, 0.0, 0.1102], ["Ga", 0.6667, 0.3333, 0.1102], ["Ga", 0.8333, 0.6667, 0.1102], ["Ga", 0.8333, 0.1667, 0.1102], ["N", 0.1667, 0.6667, 0.1238], ["N", 0.3333, 1.0, 0.1238], ["N", 0.1667, 0.1667, 0.1238], ["N", 0.3333, 0.5, 0.1238], ["N", 0.5, 0.8333, 0.1238], ["N", 0.5, 0.3333, 0.1238], ["N", 0.6667, 0.6667, 0.1238], ["N", 0.8333, 1.0, 0.1238], ["N", 0.6667, 0.1667, 0.1238], ["N", 0.8333, 0.5, 0.1238], ["N", 0.0, 0.8333, 0.1238], ["N", 1.0, 0.3333, 0.1238], ["Ga", 0.1667, 0.6667, 0.1653], ["Ga", 0.3333, 1.0, 0.1653], ["Ga", 0.1667, 0.1667, 0.1653], ["Ga", 0.3333, 0.5, 0.1653], ["Ga", 0.5, 0.8333, 0.1653], ["Ga", 0.5, 0.3333, 0.1653], ["Ga", 0.6667, 0.6667, 0.1653], ["Ga", 0.8333, 1.0, 0.1653], ["Ga", 0.6667, 0.1667, 0.1653], ["Ga", 0.8333, 0.5, 0.1653], ["Ga", 0.0, 0.8333, 0.1653], ["Ga", 1.0, 0.3333, 0.1653], ["N", 0.0, 0.5, 0.1788], ["N", 0.1667, 0.8333, 0.1788], ["N", 0.0, 0.0, 0.1788], ["N", 0.1667, 0.3333, 0.1788], ["N", 0.3333, 0.6667, 0.1788], ["N", 0.3333, 0.1667, 0.1788], ["N", 0.5, 0.5, 0.1788], ["N", 0.6667, 0.8333, 0.1788], ["N", 0.5, 0.0, 0.1788], ["N", 0.6667, 0.3333, 0.1788], ["N", 0.8333, 0.6667, 0.1788], ["N", 0.8333, 0.1667, 0.1788], ["Ga", 0.0, 0.5, 0.2204], ["Ga", 0.1667, 0.8333, 0.2204], ["Ga", 0.0, 0.0, 0.2204], ["Ga", 0.1667, 0.3333, 0.2204], ["Ga", 0.3333, 0.6667, 0.2204], ["Ga", 0.3333, 0.1667, 0.2204], ["Ga", 0.5, 0.5, 0.2204], ["Ga", 0.6667, 0.8333, 0.2204], ["Ga", 0.5, 0.0, 0.2204], ["Ga", 0.6667, 0.3333, 0.2204], ["Ga", 0.8333, 0.6667, 0.2204], ["Ga", 0.8333, 0.1667, 0.2204], ["N", 0.1667, 0.6667, 0.2339], ["N", 0.3333, 1.0, 0.2339], ["N", 0.1667, 0.1667, 0.2339], ["N", 0.3333, 0.5, 0.2339], ["N", 0.5, 0.8333, 0.2339], ["N", 0.5, 0.3333, 0.2339], ["N", 0.6667, 0.6667, 0.2339], ["N", 0.8333, 1.0, 0.2339], ["N", 0.6667, 0.1667, 0.2339], ["N", 0.8333, 0.5, 0.2339], ["N", 0.0, 0.8333, 0.2339], ["N", 1.0, 0.3333, 0.2339], ["H", 0.3333, 1.0, 0.2556], ["H", 0.1667, 0.1667, 0.2556], ["H", 0.3333, 0.5, 0.2556], ["H", 0.5, 0.8333, 0.2556], ["H", 0.6667, 0.6667, 0.2556], ["H", 0.6667, 0.1667, 0.2556], ["H", 0.8333, 0.5, 0.2556], ["H", 0.0, 0.8333, 0.2556], ["H", 1.0, 0.3333, 0.2556], ["O", 0.6614, 0.5114, 0.6841], ["Sc", 0.3386, 0.0058, 0.6591], ["O", 0.9867, 0.6627, 0.6819], ["Sc", 0.9191, 0.5276, 0.7742], ["O", 0.0549, 0.7268, 0.8511], ["O", 0.6631, 0.8237, 0.6334], ["O", 0.3377, 0.8154, 0.9131], ["O", 0.198, 0.9258, 0.7965], ["O", 0.2136, 0.7156, 0.7342], ["O", 0.8425, 0.3038, 0.9063], ["O", 0.9919, 0.5, 0.6348], ["O", 0.1779, 0.824, 0.9607], ["O", 0.8062, 0.9638, 0.7427], ["O", 0.4905, 0.9798, 0.9608], ["Sc", 0.497, 0.7942, 0.8758], ["O", 0.8417, 0.1827, 0.9616], ["O", 0.4973, 0.167, 0.9128], ["Sc", 0.1482, 0.1642, 0.6576], ["O", 0.4939, 0.5024, 0.6351], ["Ba", 0.4618, 0.4459, 0.7893], ["O", 0.8424, 0.6801, 0.9601], ["O", 0.0057, 0.4407, 0.8472], ["O", 0.0513, 0.4502, 0.7499], ["O", 0.6951, 0.5663, 0.8959], ["O", 0.3814, 0.3737, 0.9095], ["Sc", 0.3648, 0.731, 0.7059], ["Sc", 0.5086, 0.5244, 0.8828], ["O", 0.3337, 0.3416, 0.6827], ["O", 0.8569, 0.5224, 0.734], ["Sc", 0.8311, 0.8047, 0.7669], ["O", 0.8394, 0.1881, 0.6342], ["O", 0.3183, 0.8325, 0.6774], ["Sc", 0.2401, 0.5949, 0.7654], ["Sc", 0.9815, 0.3158, 0.6603], ["O", 0.616, 0.9621, 0.9022], ["O", 0.4289, 0.8249, 0.7777], ["Sc", 0.3058, 0.1745, 0.7156], ["O", 0.5106, 0.6704, 0.9103], ["O", 0.4868, 0.6231, 0.8506], ["Sc", 0.6632, 0.6798, 0.6569], ["O", 0.403, 0.6096, 0.7403], ["O", 0.4627, 0.3501, 0.736], ["O", 0.6656, 0.8215, 0.9595], ["O", 0.2948, 0.5676, 0.8052], ["Sc", 0.5902, 0.8234, 0.7501], ["O", 0.4864, 0.0165, 0.634], ["Sc", 0.1624, 0.6138, 0.8292], ["Sc", 0.4801, 0.7535, 0.8152], ["Ba", 0.6366, 0.2524, 0.73], ["O", 0.3301, 0.175, 0.6351], ["O", 0.8309, 0.6687, 0.635], ["Ba", 0.6593, 0.9963, 0.6677], ["O", 0.1868, 0.3352, 0.9603], ["O", 0.8355, 0.8192, 0.6833], ["O", 0.802, 0.3404, 0.7895], ["O", 0.3421, 0.6601, 0.9599], ["O", 0.5139, 0.5029, 0.9583], ["O", 0.6153, 0.8959, 0.8424], ["Sc", 0.9975, 0.8417, 0.6575], ["Sc", 0.4927, 0.3163, 0.9375], ["Sc", 0.8271, 0.4911, 0.6582], ["O", 0.0228, 0.9906, 0.9618], ["Sc", 0.3285, 0.484, 0.9367], ["Sc", 0.0181, 0.8391, 0.9398], ["O", 0.0335, 0.6522, 0.9054], ["Sc", 0.8331, 0.6694, 0.7124], ["Sc", 0.285, 0.8766, 0.7646], ["O", 0.1139, 0.6535, 0.7913], ["O", 0.5334, 0.901, 0.7193], ["O", 0.1592, 0.3359, 0.6355], ["O", 0.1678, 0.4951, 0.9123], ["O", 0.1532, 0.0143, 0.6827], ["Sc", 0.026, 0.5295, 0.7131], ["Sc", 0.3273, 0.5047, 0.6579], ["O", 0.6674, 0.2204, 0.854], ["Sc", 0.2031, 0.8137, 0.8825], ["Ba", 0.9849, 0.2112, 0.7725], ["Sc", 0.7983, 0.9323, 0.825], ["O", 0.8694, 0.3708, 0.6868], ["O", 0.1606, 0.8393, 0.634], ["Sc", 0.4995, 0.5224, 0.7158], ["O", 0.6715, 0.6667, 0.7373], ["O", 0.4584, 0.1712, 0.6866], ["Sc", 0.1729, 0.6516, 0.9392], ["O", 0.3294, 0.0579, 0.7471], ["O", 0.8625, 0.6639, 0.7903], ["Sc", 0.8211, 0.2779, 0.8285], ["O", 0.0152, 0.0004, 0.6331], ["O", 0.1767, 0.5332, 0.6834], ["O", 0.8728, 0.8273, 0.9117], ["O", 0.9657, 0.9539, 0.7942], ["Sc", 0.0079, 0.4675, 0.8891], ["O", 0.8732, 0.8232, 0.8464], ["O", 0.0058, 0.5066, 0.9621], ["Sc", 0.0099, 0.8076, 0.8159], ["Sc", 0.3468, 0.0005, 0.9359], ["Sc", 0.1746, 0.0703, 0.7747], ["Sc", 0.8802, 0.7176, 0.8794], ["Sc", 0.6964, 0.6844, 0.9353], ["O", 0.6605, 0.3544, 0.635], ["Sc", 0.1697, 0.6757, 0.654], ["O", 0.9917, 0.1601, 0.6824], ["O", 0.6565, 0.7921, 0.7923], ["O", 0.3087, 0.6438, 0.6325], ["Sc", 0.8326, 0.3422, 0.9474], ["Sc", 0.9598, 0.9978, 0.713], ["O", 0.1782, 0.9424, 0.9083], ["Ba", 0.9979, 0.1412, 0.9269], ["O", 0.8678, 0.1323, 0.8209], ["O", 0.1261, 0.1325, 0.736], ["O", 0.3222, 0.7603, 0.8528], ["O", 0.6645, 0.3432, 0.9612], ["Sc", 0.4957, 0.3323, 0.659], ["O", 0.488, 0.6498, 0.683], ["O", 0.3515, 0.1586, 0.9603], ["Sc", 0.5198, 0.8448, 0.938], ["O", 0.2388, 0.2475, 0.7912], ["O", 0.9639, 0.8353, 0.7351], ["Sc", 0.6455, 0.1525, 0.8916]]}, "structure_after_r2scan": {"lattice_angstrom": [[9.567, 5.524, 0.0], [-9.567, 5.524, 0.0], [0.0, 0.0, 47.146]], "sites_fractional": [["Ga", 0.9964, 0.4988, 0.5949], ["Ga", 0.1634, 0.8357, 0.5941], ["Ga", 0.9964, 0.9999, 0.5946], ["Ga", 0.1632, 0.3344, 0.5952], ["Ga", 0.3316, 0.667, 0.5943], ["Ga", 0.33, 0.1671, 0.5954], ["Ga", 0.4975, 0.4997, 0.5951], ["Ga", 0.6641, 0.8338, 0.5951], ["Ga", 0.4966, 0.0022, 0.5959], ["Ga", 0.6629, 0.3321, 0.596], ["Ga", 0.8298, 0.6657, 0.5951], ["Ga", 0.8307, 0.1684, 0.5957], ["N", 0.1632, 0.6674, 0.5816], ["N", 0.3296, 0.0015, 0.5814], ["N", 0.1643, 0.1684, 0.5818], ["N", 0.3312, 0.4989, 0.5815], ["N", 0.4975, 0.8351, 0.5818], ["N", 0.4972, 0.333, 0.5819], ["N", 0.6639, 0.6656, 0.5816], ["N", 0.8308, 0.0014, 0.5817], ["N", 0.6641, 0.1678, 0.5818], ["N", 0.83, 0.4992, 0.5819], ["N", 0.9955, 0.8322, 0.5813], ["N", 0.9986, 0.3345, 0.5814], ["Ga", 0.1661, 0.6667, 0.5401], ["Ga", 0.3333, 0.0005, 0.5401], ["Ga", 0.1667, 0.1672, 0.5403], ["Ga", 0.3331, 0.4995, 0.5401], ["Ga", 0.4999, 0.8341, 0.5404], ["Ga", 0.4999, 0.3333, 0.5404], ["Ga", 0.6664, 0.6665, 0.5402], ["Ga", 0.833, 0.0005, 0.5403], ["Ga", 0.6664, 0.167, 0.5405], ["Ga", 0.8327, 0.4997, 0.5403], ["Ga", 0.9993, 0.833, 0.54], ["Ga", 0.9999, 0.3333, 0.5402], ["N", 0.0, 0.5, 0.5265], ["N", 0.1667, 0.8333, 0.5265], ["N", 0.0, 0.0, 0.5265], ["N", 0.1667, 0.3333, 0.5265], ["N", 0.3333, 0.6667, 0.5265], ["N", 0.3333, 0.1667, 0.5265], ["N", 0.5, 0.5, 0.5265], ["N", 0.6667, 0.8333, 0.5265], ["N", 0.5, 0.0, 0.5265], ["N", 0.6667, 0.3333, 0.5265], ["N", 0.8333, 0.6667, 0.5265], ["N", 0.8333, 0.1667, 0.5265], ["Ga", 0.0, 0.5, 0.4849], ["Ga", 0.1667, 0.8333, 0.4849], ["Ga", 0.0, 0.0, 0.4849], ["Ga", 0.1667, 0.3333, 0.4849], ["Ga", 0.3333, 0.6667, 0.4849], ["Ga", 0.3333, 0.1667, 0.4849], ["Ga", 0.5, 0.5, 0.4849], ["Ga", 0.6667, 0.8333, 0.4849], ["Ga", 0.5, 0.0, 0.4849], ["Ga", 0.6667, 0.3333, 0.4849], ["Ga", 0.8333, 0.6667, 0.4849], ["Ga", 0.8333, 0.1667, 0.4849], ["N", 0.1667, 0.6667, 0.4714], ["N", 0.3333, 1.0, 0.4714], ["N", 0.1667, 0.1667, 0.4714], ["N", 0.3333, 0.5, 0.4714], ["N", 0.5, 0.8333, 0.4714], ["N", 0.5, 0.3333, 0.4714], ["N", 0.6667, 0.6667, 0.4714], ["N", 0.8333, 1.0, 0.4714], ["N", 0.6667, 0.1667, 0.4714], ["N", 0.8333, 0.5, 0.4714], ["N", 0.0, 0.8333, 0.4714], ["N", 1.0, 0.3333, 0.4714], ["Ga", 0.1667, 0.6667, 0.4299], ["Ga", 0.3333, 1.0, 0.4299], ["Ga", 0.1667, 0.1667, 0.4299], ["Ga", 0.3333, 0.5, 0.4299], ["Ga", 0.5, 0.8333, 0.4299], ["Ga", 0.5, 0.3333, 0.4299], ["Ga", 0.6667, 0.6667, 0.4299], ["Ga", 0.8333, 1.0, 0.4299], ["Ga", 0.6667, 0.1667, 0.4299], ["Ga", 0.8333, 0.5, 0.4299], ["Ga", 0.0, 0.8333, 0.4299], ["Ga", 1.0, 0.3333, 0.4299], ["N", 0.0, 0.5, 0.4163], ["N", 0.1667, 0.8333, 0.4163], ["N", 0.0, 0.0, 0.4163], ["N", 0.1667, 0.3333, 0.4163], ["N", 0.3333, 0.6667, 0.4163], ["N", 0.3333, 0.1667, 0.4163], ["N", 0.5, 0.5, 0.4163], ["N", 0.6667, 0.8333, 0.4163], ["N", 0.5, 0.0, 0.4163], ["N", 0.6667, 0.3333, 0.4163], ["N", 0.8333, 0.6667, 0.4163], ["N", 0.8333, 0.1667, 0.4163], ["Ga", 0.0, 0.5, 0.3748], ["Ga", 0.1667, 0.8333, 0.3748], ["Ga", 0.0, 0.0, 0.3748], ["Ga", 0.1667, 0.3333, 0.3748], ["Ga", 0.3333, 0.6667, 0.3748], ["Ga", 0.3333, 0.1667, 0.3748], ["Ga", 0.5, 0.5, 0.3748], ["Ga", 0.6667, 0.8333, 0.3748], ["Ga", 0.5, 0.0, 0.3748], ["Ga", 0.6667, 0.3333, 0.3748], ["Ga", 0.8333, 0.6667, 0.3748], ["Ga", 0.8333, 0.1667, 0.3748], ["N", 0.1667, 0.6667, 0.3612], ["N", 0.3333, 1.0, 0.3612], ["N", 0.1667, 0.1667, 0.3612], ["N", 0.3333, 0.5, 0.3612], ["N", 0.5, 0.8333, 0.3612], ["N", 0.5, 0.3333, 0.3612], ["N", 0.6667, 0.6667, 0.3612], ["N", 0.8333, 1.0, 0.3612], ["N", 0.6667, 0.1667, 0.3612], ["N", 0.8333, 0.5, 0.3612], ["N", 0.0, 0.8333, 0.3612], ["N", 1.0, 0.3333, 0.3612], ["H", 0.3333, 1.0, 0.3396], ["H", 0.1667, 0.1667, 0.3396], ["H", 0.3333, 0.5, 0.3396], ["H", 0.5, 0.8333, 0.3396], ["H", 0.6667, 0.6667, 0.3396], ["H", 0.6667, 0.1667, 0.3396], ["H", 0.8333, 0.5, 0.3396], ["H", 0.0, 0.8333, 0.3396], ["H", 1.0, 0.3333, 0.3396], ["Ga", 0.0047, 0.5012, 0.0019], ["Ga", 0.1709, 0.8331, 0.0008], ["Ga", 0.0046, 0.9997, 0.0001], ["Ga", 0.1696, 0.3326, 0.9989], ["Ga", 0.3389, 0.6666, 0.0001], ["Ga", 0.3335, 0.1655, 0.9996], ["Ga", 0.5043, 0.5018, 0.9987], ["Ga", 0.671, 0.8332, 0.9992], ["Ga", 0.502, 0.9999, 0.9999], ["Ga", 0.6648, 0.3341, 0.0009], ["Ga", 0.8366, 0.6663, 0.9995], ["Ga", 0.8361, 0.1665, 0.0004], ["N", 0.1727, 0.6676, 0.0138], ["N", 0.3358, 0.0005, 0.0137], ["N", 0.1695, 0.1671, 0.0136], ["N", 0.3376, 0.5002, 0.0131], ["N", 0.5044, 0.8337, 0.0133], ["N", 0.4991, 0.334, 0.0134], ["N", 0.6698, 0.6666, 0.0132], ["N", 0.8363, 0.9995, 0.0131], ["N", 0.6677, 0.1672, 0.0134], ["N", 0.8351, 0.4998, 0.0137], ["N", 0.0033, 0.8317, 0.0138], ["N", 0.0042, 0.3336, 0.0139], ["Ga", 0.1679, 0.6671, 0.0553], ["Ga", 0.3338, 0.0004, 0.055], ["Ga", 0.1672, 0.167, 0.0548], ["Ga", 0.3339, 0.4997, 0.0546], ["Ga", 0.5008, 0.8334, 0.0548], ["Ga", 0.4994, 0.3336, 0.0549], ["Ga", 0.6669, 0.6665, 0.0546], ["Ga", 0.8336, 0.9997, 0.0547], ["Ga", 0.6667, 0.1666, 0.0549], ["Ga", 0.8334, 0.5004, 0.0551], ["Ga", 0.0002, 0.833, 0.055], ["Ga", 0.001, 0.3331, 0.0551], ["N", 0.0, 0.5, 0.0687], ["N", 0.1667, 0.8333, 0.0687], ["N", 0.0, 0.0, 0.0687], ["N", 0.1667, 0.3333, 0.0687], ["N", 0.3333, 0.6667, 0.0687], ["N", 0.3333, 0.1667, 0.0687], ["N", 0.5, 0.5, 0.0687], ["N", 0.6667, 0.8333, 0.0687], ["N", 0.5, 0.0, 0.0687], ["N", 0.6667, 0.3333, 0.0687], ["N", 0.8333, 0.6667, 0.0687], ["N", 0.8333, 0.1667, 0.0687], ["Ga", 0.0, 0.5, 0.1102], ["Ga", 0.1667, 0.8333, 0.1102], ["Ga", 0.0, 0.0, 0.1102], ["Ga", 0.1667, 0.3333, 0.1102], ["Ga", 0.3333, 0.6667, 0.1102], ["Ga", 0.3333, 0.1667, 0.1102], ["Ga", 0.5, 0.5, 0.1102], ["Ga", 0.6667, 0.8333, 0.1102], ["Ga", 0.5, 0.0, 0.1102], ["Ga", 0.6667, 0.3333, 0.1102], ["Ga", 0.8333, 0.6667, 0.1102], ["Ga", 0.8333, 0.1667, 0.1102], ["N", 0.1667, 0.6667, 0.1238], ["N", 0.3333, 1.0, 0.1238], ["N", 0.1667, 0.1667, 0.1238], ["N", 0.3333, 0.5, 0.1238], ["N", 0.5, 0.8333, 0.1238], ["N", 0.5, 0.3333, 0.1238], ["N", 0.6667, 0.6667, 0.1238], ["N", 0.8333, 1.0, 0.1238], ["N", 0.6667, 0.1667, 0.1238], ["N", 0.8333, 0.5, 0.1238], ["N", 0.0, 0.8333, 0.1238], ["N", 1.0, 0.3333, 0.1238], ["Ga", 0.1667, 0.6667, 0.1653], ["Ga", 0.3333, 1.0, 0.1653], ["Ga", 0.1667, 0.1667, 0.1653], ["Ga", 0.3333, 0.5, 0.1653], ["Ga", 0.5, 0.8333, 0.1653], ["Ga", 0.5, 0.3333, 0.1653], ["Ga", 0.6667, 0.6667, 0.1653], ["Ga", 0.8333, 1.0, 0.1653], ["Ga", 0.6667, 0.1667, 0.1653], ["Ga", 0.8333, 0.5, 0.1653], ["Ga", 0.0, 0.8333, 0.1653], ["Ga", 1.0, 0.3333, 0.1653], ["N", 0.0, 0.5, 0.1788], ["N", 0.1667, 0.8333, 0.1788], ["N", 0.0, 0.0, 0.1788], ["N", 0.1667, 0.3333, 0.1788], ["N", 0.3333, 0.6667, 0.1788], ["N", 0.3333, 0.1667, 0.1788], ["N", 0.5, 0.5, 0.1788], ["N", 0.6667, 0.8333, 0.1788], ["N", 0.5, 0.0, 0.1788], ["N", 0.6667, 0.3333, 0.1788], ["N", 0.8333, 0.6667, 0.1788], ["N", 0.8333, 0.1667, 0.1788], ["Ga", 0.0, 0.5, 0.2204], ["Ga", 0.1667, 0.8333, 0.2204], ["Ga", 0.0, 0.0, 0.2204], ["Ga", 0.1667, 0.3333, 0.2204], ["Ga", 0.3333, 0.6667, 0.2204], ["Ga", 0.3333, 0.1667, 0.2204], ["Ga", 0.5, 0.5, 0.2204], ["Ga", 0.6667, 0.8333, 0.2204], ["Ga", 0.5, 0.0, 0.2204], ["Ga", 0.6667, 0.3333, 0.2204], ["Ga", 0.8333, 0.6667, 0.2204], ["Ga", 0.8333, 0.1667, 0.2204], ["N", 0.1667, 0.6667, 0.2339], ["N", 0.3333, 1.0, 0.2339], ["N", 0.1667, 0.1667, 0.2339], ["N", 0.3333, 0.5, 0.2339], ["N", 0.5, 0.8333, 0.2339], ["N", 0.5, 0.3333, 0.2339], ["N", 0.6667, 0.6667, 0.2339], ["N", 0.8333, 1.0, 0.2339], ["N", 0.6667, 0.1667, 0.2339], ["N", 0.8333, 0.5, 0.2339], ["N", 0.0, 0.8333, 0.2339], ["N", 1.0, 0.3333, 0.2339], ["H", 0.3333, 1.0, 0.2556], ["H", 0.1667, 0.1667, 0.2556], ["H", 0.3333, 0.5, 0.2556], ["H", 0.5, 0.8333, 0.2556], ["H", 0.6667, 0.6667, 0.2556], ["H", 0.6667, 0.1667, 0.2556], ["H", 0.8333, 0.5, 0.2556], ["H", 0.0, 0.8333, 0.2556], ["H", 1.0, 0.3333, 0.2556], ["O", 0.6585, 0.5077, 0.6842], ["Sc", 0.3368, 0.0028, 0.6592], ["O", 0.9841, 0.6592, 0.682], ["Sc", 0.9203, 0.5252, 0.7741], ["O", 0.0531, 0.7235, 0.8515], ["O", 0.6614, 0.8211, 0.6335], ["O", 0.3349, 0.8165, 0.9135], ["O", 0.1947, 0.9234, 0.7969], ["O", 0.2113, 0.7113, 0.7342], ["O", 0.8443, 0.3049, 0.9065], ["O", 0.9892, 0.4972, 0.6348], ["O", 0.1759, 0.8256, 0.9608], ["O", 0.8033, 0.959, 0.7429], ["O", 0.4878, 0.9789, 0.961], ["Sc", 0.4978, 0.7948, 0.8754], ["O", 0.8426, 0.1851, 0.9617], ["O", 0.4997, 0.1687, 0.9132], ["Sc", 0.1461, 0.1612, 0.6578], ["O", 0.4917, 0.4998, 0.6352], ["Ba", 0.4564, 0.4419, 0.7901], ["O", 0.8419, 0.6828, 0.9604], ["O", 0.0078, 0.4387, 0.8474], ["O", 0.0504, 0.448, 0.7501], ["O", 0.6944, 0.5669, 0.8964], ["O", 0.3814, 0.3749, 0.9095], ["Sc", 0.3628, 0.7284, 0.7059], ["Sc", 0.5081, 0.5258, 0.883], ["O", 0.3309, 0.3384, 0.6827], ["O", 0.8549, 0.5187, 0.7341], ["Sc", 0.8271, 0.7981, 0.767], ["O", 0.8366, 0.1849, 0.6341], ["O", 0.3154, 0.8293, 0.6775], ["Sc", 0.24, 0.5922, 0.7655], ["Sc", 0.9787, 0.3119, 0.6602], ["O", 0.6138, 0.9631, 0.9021], ["O", 0.4259, 0.8202, 0.7777], ["Sc", 0.3023, 0.1698, 0.7159], ["O", 0.5095, 0.6709, 0.9104], ["O", 0.4877, 0.6246, 0.8509], ["Sc", 0.6606, 0.677, 0.6571], ["O", 0.4017, 0.6073, 0.7403], ["O", 0.4584, 0.3459, 0.7363], ["O", 0.6625, 0.8215, 0.9597], ["O", 0.2957, 0.5669, 0.8055], ["Sc", 0.5876, 0.8181, 0.7499], ["O", 0.4848, 0.0134, 0.6341], ["Sc", 0.1634, 0.6127, 0.8292], ["Sc", 0.481, 0.7539, 0.8149], ["Ba", 0.6349, 0.2527, 0.7296], ["O", 0.3281, 0.1726, 0.6352], ["O", 0.8289, 0.6661, 0.6351], ["Ba", 0.658, 0.9942, 0.6679], ["O", 0.1857, 0.3362, 0.9603], ["O", 0.8332, 0.815, 0.6835], ["O", 0.8067, 0.3383, 0.7897], ["O", 0.3405, 0.661, 0.9599], ["O", 0.5131, 0.5038, 0.9585], ["O", 0.615, 0.8963, 0.842], ["Sc", 0.9956, 0.8391, 0.6577], ["Sc", 0.493, 0.318, 0.9375], ["Sc", 0.8249, 0.488, 0.6583], ["O", 0.0214, 0.9947, 0.9617], ["Sc", 0.3268, 0.4848, 0.9366], ["Sc", 0.017, 0.8429, 0.9401], ["O", 0.0325, 0.6526, 0.9057], ["Sc", 0.8303, 0.6651, 0.7124], ["Sc", 0.2802, 0.8715, 0.765], ["O", 0.1158, 0.6531, 0.7911], ["O", 0.5313, 0.8983, 0.7195], ["O", 0.1565, 0.3327, 0.6356], ["O", 0.1663, 0.4959, 0.9124], ["O", 0.1506, 0.011, 0.6827], ["Sc", 0.0246, 0.527, 0.7131], ["Sc", 0.3251, 0.5015, 0.658], ["O", 0.6691, 0.2234, 0.8541], ["Sc", 0.2032, 0.8148, 0.8826], ["Ba", 0.979, 0.2068, 0.772], ["Sc", 0.7988, 0.9302, 0.8246], ["O", 0.8676, 0.3677, 0.6868], ["O", 0.1588, 0.8364, 0.6341], ["Sc", 0.4964, 0.5181, 0.7158], ["O", 0.669, 0.6619, 0.7374], ["O", 0.4559, 0.1686, 0.6867], ["Sc", 0.1711, 0.6532, 0.9393], ["O", 0.324, 0.0529, 0.7474], ["O", 0.8619, 0.6602, 0.7906], ["Sc", 0.8235, 0.2771, 0.8287], ["O", 0.0137, 0.9975, 0.6332], ["O", 0.1755, 0.5313, 0.6834], ["O", 0.8712, 0.8284, 0.9119], ["O", 0.9613, 0.9492, 0.7943], ["Sc", 0.0079, 0.4693, 0.8889], ["O", 0.8736, 0.8232, 0.8469], ["O", 0.0055, 0.5081, 0.9624], ["Sc", 0.0073, 0.8052, 0.8162], ["Sc", 0.3463, 0.0025, 0.9358], ["Sc", 0.1696, 0.0664, 0.7746], ["Sc", 0.8805, 0.7177, 0.8799], ["Sc", 0.6952, 0.6858, 0.9355], ["O", 0.6583, 0.3529, 0.635], ["Sc", 0.167, 0.6724, 0.6541], ["O", 0.9883, 0.1557, 0.6823], ["O", 0.6549, 0.7885, 0.7922], ["O", 0.3057, 0.6403, 0.6326], ["Sc", 0.8327, 0.3439, 0.9475], ["Sc", 0.9552, 0.9932, 0.713], ["O", 0.1772, 0.9435, 0.9082], ["Ba", 0.9976, 0.1448, 0.9259], ["O", 0.8705, 0.1315, 0.8217], ["O", 0.1216, 0.1278, 0.7359], ["O", 0.3211, 0.7598, 0.8535], ["O", 0.6652, 0.3457, 0.9613], ["Sc", 0.4932, 0.3294, 0.6592], ["O", 0.4855, 0.6462, 0.6831], ["O", 0.3517, 0.1605, 0.9604], ["Sc", 0.5179, 0.8456, 0.9378], ["O", 0.2324, 0.2444, 0.7908], ["O", 0.9608, 0.8307, 0.7352], ["Sc", 0.6474, 0.155, 0.8917]]}, "definitions": "The barrier for holes is the channel's valence edge less the insulator's, and that for electrons is the insulator's conduction edge less the channel's. By our own rule, the glass's valence edge passes over one filled level for every 20 anions, which in oxides usually puts it 0.2 to 0.7 eV under the highest, and with nitrogen can put it further. Its conduction edge passes over up to as many empty levels that are spread over fewer than ten atoms.", "run_times": ["r²SCAN and HSE06 on the channel's crystal (4 atoms): 11 s on 16 vCPUs (Intel Xeon).", "melt, quench and vibrations of the glass with PET-MAD, 6 runs (103 atoms): 1,893 to 2,039 s each on 4 vCPUs (AMD EPYC).", "r²SCAN relaxation of the glass in the DFT code, 6 runs (103 atoms): 103 to 408 s each on 16 vCPUs (AMD EPYC).", "levels of the glass in the DFT code, once with HSE06 and twice with dielectric-dependent PBE0, 6 runs (103 atoms): 281 to 485 s each on 16 vCPUs (AMD EPYC).", "melt and quench of the insulator on the channel with PET-MAD, 10 runs (287 atoms): 832 to 2,219 s each on 16 vCPUs (AMD EPYC, Intel Xeon).", "r²SCAN relaxation of the stack in the DFT code, 10 runs (377 atoms): 445 to 1,213 s each on 16 vCPUs (AMD EPYC, Intel Xeon)."]}